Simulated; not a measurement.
{"formula": "Cs2FeBr4", "space_group": "P-1", "property": "band gap", "method": {"name": "HSE06, without phonons or spin–orbit coupling", "program": "dft", "known_error": "In our tests on 44 magnetic insulators of 3d metals, HSE06 missed the measured gap, mostly an edge of absorption, by 0.7 eV on average, and was usually too wide."}, "notes": ["Whether the gap is direct is judged in the zone of the magnetic cell, which is twice as large as the crystal's primitive cell and folds its bands.", "Excitations within a partly filled d shell can absorb light far below this gap.", "The remaining notes are on the crystal's structure and ground state.", "r²SCAN+U+rVV10 can choose the wrong magnetic order, or give one to a crystal that really has none.", "With a U, an order of the d orbitals can distort a crystal far more than it really does."], "structure": {"cell": {"a": 7.173, "b": 7.591, "c": 10.238, "alpha": 89.41, "beta": 70.2, "gamma": 89.89}, "sites": [["Cs", "2i", 0.1664, 0.2542, 0.0303], ["Cs", "2i", 0.2637, 0.7534, 0.3998], ["Fe", "2i", 0.4049, 0.7533, 0.7713], ["Br", "2i", 0.2391, 0.2557, 0.3543], ["Br", "2i", 0.243, 0.0103, 0.7124], ["Br", "2i", 0.2526, 0.4939, 0.7081], ["Br", "2i", 0.3103, 0.7546, 0.0296]], "relaxed_in": "r²SCAN+U+rVV10 (U = 2.5 eV on Fe)", "starting_structure": "a calculated one from the Alexandria database"}, "values": {"band_gap_eV": 3.58, "gap_type": "indirect, but nearly direct", "least_direct_gap_eV": 3.59, "sizes_of_the_largest_moments_within_atomic_spheres_μB": {"Fe": 3.53}}, "ground_state": {"method": "r²SCAN+U+rVV10", "program": "dft", "energy_above_hull_meV_per_atom": 22, "band_gap_eV": 2.9, "magnetic_order": "antiferromagnetic"}, "notes_on_the_results": {"notes": ["The remaining notes are on the crystal's structure and ground state.", "The crystal's relaxation began in space group P2_1/m with 14 atoms in the primitive cell, and didn't keep that symmetry."]}, "run_times": {"this_property": ["HSE06 single point with band energies (28 atoms, 8 k-points, bands at 5 k-points, spin-polarised): 2.3 min on 32 vCPUs (Intel Xeon)."]}}